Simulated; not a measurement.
{"formula": "Ba3CdNb2O9", "space_group": "P-3m1", "property": "electric field gradients and quadrupole couplings", "method": {"name": "r²SCAN", "program": "dft", "known_error": "In our tests on 74 crystals, 83 quadrupole couplings of various elements lay typically 10% from the measured ones, and within 25% four times in five, though small ones can be far off."}, "notes": ["The gradients are for atoms at rest. Vzz is the tensor's principal value of largest size. A coupling is the size of eQVzz/h, for the isotope's tabulated quadrupole moment Q (Stone, IAEA, INDC(NDS)-0833, 2021). A site's number counts its element's sites in the structure's order.", "The remaining notes are on the crystal's structure and ground state.", "In a wide-gap oxide of Ti, V, Nb, Ta, Mo or W, the gap in r²SCAN is typically 0 to 15% below the measured edge of absorption, by our tests."], "values": {"sites": {"Ba1": {"Vzz_1e21_V_per_m2": 0.35, "asymmetry": 0.0, "isotope": "137Ba", "quadrupole_coupling_size_MHz": 1.99, "highest_NQR_line_MHz": 0.996}, "Ba2": {"Vzz_1e21_V_per_m2": 0.71, "asymmetry": 0.0, "isotope": "137Ba", "quadrupole_coupling_size_MHz": 4.04, "highest_NQR_line_MHz": 2.02}, "Cd": {"Vzz_1e21_V_per_m2": -2.23, "asymmetry": 0.0}, "Nb": {"Vzz_1e21_V_per_m2": 1.31, "asymmetry": 0.0, "Vzz_axis": "along c", "isotope": "93Nb", "quadrupole_coupling_size_MHz": 10.1, "highest_NQR_line_MHz": 1.68}, "O1": {"Vzz_1e21_V_per_m2": 1.7, "asymmetry": 0.1, "isotope": "17O", "quadrupole_coupling_size_MHz": 1.05, "highest_NQR_line_MHz": 0.315}, "O2": {"Vzz_1e21_V_per_m2": 1.38, "asymmetry": 0.15, "isotope": "17O", "quadrupole_coupling_size_MHz": 0.853, "highest_NQR_line_MHz": 0.255}}}, "structure": {"cell": {"a": 5.891, "c": 7.273}, "sites": [["Ba", "1a", 0, 0, 0], ["Ba", "2d", "1/3", "2/3", 0.3323], ["Cd", "1b", 0, 0, 0.5], ["Nb", "2d", "1/3", "2/3", 0.8299], ["O", "3e", 0.5, 0, 0], ["O", "6i", 0.1766, 0.8234, 0.6859]], "relaxed_in": "r²SCAN", "starting_structure": "a calculated one from the Materials Project"}, "ground_state": {"method": "r²SCAN", "program": "dft", "energy_above_hull_meV_per_atom": 0, "magnetic_order": "none"}, "notes_on_the_results": {"notes": ["By Löwdin's projections, Nb's d orbitals hold 3.09 electrons, and dxy + dx²−y² − (dxz + dyz)/2 − dz² is +0.01, with z along the axis of Vzz. These counts move charge from anions to cations, so they compare only between sites with like neighbours, and to about 0.03 electron. A positive imbalance makes Vzz more positive, but uneven p orbitals, which aren't counted, often outweigh it."]}, "run_times": {"this_property": ["r²SCAN single point with electric field gradients (15 atoms, 240 k-points): 9 s on 4 vCPUs (AMD EPYC).", "r²SCAN single point (15 atoms, 240 k-points): 12 s on 4 vCPUs (AMD EPYC).", "Together these used 84 vCPU-seconds."]}}